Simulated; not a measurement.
{"material": "amorphous Hf₈₀Ti₂₀ oxide", "family": "amorphous high-κ oxides", "design": {"base": "Hf", "second": "Ti", "second_percent": 20, "third": null, "third_percent": 0, "fourth": null, "fourth_percent": 0, "nitrogen": 0}, "nominal_atomic_percent": {"Hf": 26.67, "O": 66.67, "Ti": 6.67}, "method": "One cell of this glass, which learned potentials quenched from the melt and DFT then relaxed. One cell's values scatter about the glass's. Springs kept the hot anions from pairing. So fast a quench leaves more disorder than a real glass has, and the composition may really crystallise or unmix. VASP then calculated the cells in r²SCAN+rVV10 at one k-point, without spin. A cell counts as relaxed if no force is over 0.15 eV/Å. A learned potential proposes how the ions follow a strain or a field, and directions in which it slides are pinned. That can leave one cell's modulus a fifth too high. The moduli are Voigt's averages, an upper bound. Neighbours are counted within 1.32 times the cation's usual distance to its three nearest anions, and their means are over the cations. The mean bond length averages each kind of bond's median. The formation energy is from the elements' crystals and molecules, whose runs had their own cutoff and k-meshes, with no correction. The electrons' responses are plain r²SCAN's. The spectrum is of independent electrons on a finer mesh, with the empty bands raised by HSE06's shift. Tauc's line is fitted where α is 30,000 to 200,000 per cm, and no gap is given where it ends well below the cells' lowest transitions. The index is at 633 nm, from ε∞ in a finite field, with that spectrum's dispersion.", "check_against_measurements": {"summary": "Against measurements on dense films and bulk glasses of oxides and oxynitrides, this method's mean error, and its root-mean-square error in a change, were: density 1% low and 5% (45 cases); Young's modulus 18% low and 21% (29 cases); index 1% high and 3% (34 cases); dielectric constant κ 3% low and 37% (76 cases); Tauc gap 13% low and 23% (31 cases, and 1 with no value). Over amorphous materials of all sorts, they were 1% high and 2% for 50 bond lengths, and 1% high and 13% for 53 coordination numbers. No formation energy or thermal conductivity was compared.", "properties": {"density": {"bar": "met", "least_change_taken_as_resolved": "12%"}, "Young's modulus": {"bar": "missed, with an error in a change of 21% (23% among films), against a bar of 11% and 64% for predicting no change", "least_change_taken_as_resolved": "26%"}, "refractive index": {"bar": "missed, with an error in a change of 4.1% among films, against a bar of 3.5% and 19% for predicting no change", "least_change_taken_as_resolved": "7%"}, "dielectric constant κ": {"bar": "missed, with an error in a change of 37% (45% among films), against a bar of 15% and 90% for predicting no change", "least_change_taken_as_resolved": "57%"}, "Tauc gap": {"bar": "missed, with an error in a change of 23%, against a bar of 9% and 39% for predicting no change", "least_change_taken_as_resolved": "26%"}, "mean bond length": {"bar": "missed, with an error in a change of 2.7% among films, against a bar of 2% and 22% for predicting no change", "least_change_taken_as_resolved": "4%"}, "mean coordination number": {"bar": "missed, with an error in a change of 13% (15% among films), against a bar of 10% and 69% for predicting no change", "least_change_taken_as_resolved": "17%"}}}, "atoms_in_the_cell": {"Hf": 27, "O": 68, "Ti": 7}, "density_g_per_cm3": 8.345, "youngs_modulus_gpa": 144.033, "mean_coordination": 6.147, "mean_bond_length_angstrom": 2.072, "formation_energy_ev_per_atom": -3.645, "static_dielectric_constant": 21.476, "refractive_index": 2.136, "tauc_gap_ev": 4.38, "bulk_modulus_gpa": 132.194, "shear_modulus_gpa": 54.624, "electronic_dielectric_constant": 4.408, "hse06_gap_between_levels_at_gamma_ev": 4.535, "failures": [], "structure_from_the_learned_potential": {"cubic_cell_side_angstrom": 10.764, "positions_angstrom": {"Hf": [[5.566, 4.657, 10.614], [0.817, 10.316, 3.152], [0.978, 1.501, 8.538], [3.824, 9.117, 1.753], [5.744, 9.951, 8.258], [3.577, 5.66, 2.25], [2.268, 4.744, 9.256], [1.349, 5.676, 5.647], [8.3, 8.156, 7.181], [9.774, 0.732, 0.233], [6.985, 4.072, 7.55], [4.822, 2.173, 2.626], [10.033, 7.642, 0.229], [4.149, 2.243, 7.953], [4.526, 4.643, 5.293], [7.342, 9.393, 1.058], [2.458, 8.559, 9.213], [8.519, 1.605, 3.222], [6.561, 1.276, 5.657], [9.517, 3.881, 10.422], [9.586, 7.826, 3.558], [6.316, 8.298, 4.156], [4.901, 6.818, 7.731], [0.844, 9.637, 6.322], [3.056, 0.854, 0.166], [6.433, 1.475, 10.558], [8.977, 4.817, 4.694]], "O": [[3.464, 9.602, 10.56], [8.042, 8.962, 2.904], [8.369, 2.152, 10.368], [4.182, 8.765, 8.111], [5.885, 10.294, 4.568], [6.574, 8.044, 8.161], [2.045, 10.601, 5.036], [4.017, 1.376, 4.314], [7.576, 1.869, 7.425], [5.674, 5.83, 1.475], [9.163, 3.439, 3.265], [4.814, 0.459, 6.762], [3.478, 6.111, 6.286], [2.75, 2.335, 9.535], [1.707, 4.64, 2.207], [3.56, 4.788, 0.168], [2.443, 6.288, 3.969], [7.829, 4.701, 0.515], [0.03, 3.962, 5.635], [4.892, 0.563, 1.262], [9.272, 9.584, 0.207], [4.453, 4.032, 3.354], [3.168, 6.637, 8.991], [9.799, 0.841, 8.85], [8.0, 8.101, 5.216], [2.522, 3.933, 5.367], [5.779, 2.962, 1.004], [2.359, 1.941, 7.011], [6.569, 2.025, 3.695], [2.386, 10.558, 1.956], [5.029, 8.185, 5.85], [1.06, 2.015, 3.786], [8.725, 4.368, 8.591], [9.533, 6.526, 1.871], [10.122, 0.61, 2.328], [7.342, 10.235, 7.004], [1.672, 10.125, 8.125], [4.874, 6.572, 3.943], [7.717, 7.505, 0.438], [0.968, 5.703, 7.695], [7.771, 3.729, 5.728], [0.045, 1.212, 6.565], [10.474, 5.648, 10.203], [1.034, 8.028, 10.363], [3.637, 9.083, 3.832], [10.466, 6.319, 4.628], [6.748, 10.248, 10.015], [8.521, 0.929, 5.095], [1.78, 7.9, 6.012], [3.129, 7.374, 1.467], [9.439, 7.505, 8.853], [7.702, 0.695, 1.463], [6.04, 5.589, 8.935], [7.766, 6.125, 3.568], [0.142, 8.663, 2.206], [5.733, 8.676, 2.109], [2.901, 2.324, 1.613], [9.736, 9.59, 7.126], [5.924, 3.032, 9.144], [0.496, 3.411, 9.064], [10.641, 2.756, 0.925], [3.652, 4.222, 8.035], [10.527, 9.353, 4.603], [8.91, 6.158, 6.756], [1.027, 0.64, 10.481], [4.734, 0.807, 9.343], [5.966, 5.531, 6.434], [5.327, 2.977, 6.326]], "Ti": [[1.229, 2.558, 5.525], [7.615, 6.107, 1.65], [1.249, 2.995, 2.162], [9.942, 5.839, 8.263], [9.015, 0.651, 7.163], [3.477, 7.543, 4.936], [4.003, 10.587, 5.074]]}}, "structure_relaxed_by_dft": {"cubic_cell_side_angstrom": 10.749, "positions_angstrom": {"Hf": [[5.558, 4.643, 10.606], [0.822, 10.299, 3.133], [0.982, 1.499, 8.512], [3.854, 9.118, 1.741], [5.723, 9.931, 8.253], [3.553, 5.645, 2.237], [2.26, 4.738, 9.247], [1.344, 5.675, 5.651], [8.284, 8.166, 7.186], [9.774, 0.735, 0.208], [6.975, 4.078, 7.548], [4.801, 2.163, 2.62], [10.032, 7.633, 0.274], [4.155, 2.254, 7.942], [4.513, 4.646, 5.278], [7.345, 9.388, 1.07], [2.452, 8.556, 9.182], [8.514, 1.592, 3.209], [6.542, 1.297, 5.627], [9.495, 3.886, 10.414], [9.562, 7.827, 3.573], [6.324, 8.242, 4.143], [4.88, 6.797, 7.728], [0.852, 9.649, 6.3], [3.054, 0.846, 0.149], [6.433, 1.47, 10.543], [8.964, 4.816, 4.69]], "O": [[3.471, 9.583, 10.528], [8.042, 8.995, 2.925], [8.362, 2.149, 10.339], [4.159, 8.753, 8.069], [5.895, 10.262, 4.581], [6.548, 8.03, 8.145], [2.078, 10.58, 5.009], [4.078, 1.383, 4.356], [7.552, 1.87, 7.404], [5.652, 5.818, 1.483], [9.135, 3.443, 3.25], [4.823, 0.467, 6.768], [3.459, 6.11, 6.274], [2.751, 2.34, 9.509], [1.685, 4.622, 2.205], [3.546, 4.773, 0.178], [2.43, 6.284, 3.961], [7.786, 4.691, 0.498], [0.02, 3.951, 5.612], [4.885, 0.53, 1.281], [9.263, 9.571, 0.214], [4.424, 4.013, 3.34], [3.156, 6.626, 8.983], [9.793, 0.84, 8.82], [7.999, 8.099, 5.225], [2.516, 3.938, 5.352], [5.76, 2.941, 0.998], [2.364, 1.962, 6.993], [6.566, 2.016, 3.665], [2.385, 10.529, 1.94], [5.028, 8.154, 5.831], [1.059, 1.98, 3.776], [8.706, 4.37, 8.587], [9.51, 6.493, 1.904], [10.12, 0.606, 2.308], [7.343, 10.22, 7.03], [1.68, 10.142, 8.104], [4.859, 6.528, 3.955], [7.73, 7.489, 0.456], [0.952, 5.697, 7.691], [7.741, 3.733, 5.712], [0.063, 1.197, 6.536], [10.455, 5.65, 10.211], [1.021, 8.031, 10.326], [3.675, 9.065, 3.821], [10.444, 6.325, 4.645], [6.714, 10.214, 10.023], [8.516, 0.94, 5.092], [1.775, 7.901, 6.015], [3.139, 7.375, 1.465], [9.405, 7.506, 8.855], [7.692, 0.698, 1.45], [6.036, 5.587, 8.935], [7.732, 6.173, 3.588], [0.128, 8.636, 2.19], [5.752, 8.621, 2.109], [2.895, 2.304, 1.606], [9.736, 9.58, 7.105], [5.92, 3.033, 9.131], [0.483, 3.408, 9.067], [10.625, 2.744, 0.913], [3.658, 4.235, 8.02], [10.523, 9.349, 4.589], [8.882, 6.149, 6.753], [1.036, 0.643, 10.457], [4.731, 0.811, 9.337], [5.942, 5.523, 6.435], [5.318, 2.982, 6.312]], "Ti": [[1.233, 2.557, 5.511], [7.592, 6.091, 1.656], [1.241, 2.968, 2.153], [9.91, 5.851, 8.264], [8.994, 0.651, 7.133], [3.464, 7.535, 4.924], [4.028, 10.556, 5.085]]}}, "run_times": ["melt and quench on the learned potential PET-MAD-S 1.6 (with VASP's single points, to correct its pressure), 6 runs (99 to 102 atoms): 4,249 to 9,764 s each on 4 vCPUs (AMD EPYC, Intel Xeon).", "r²SCAN+rVV10 relaxation in VASP, 6 runs (99 to 102 atoms): 347 to 1,188 s each on 16 vCPUs (AMD EPYC, Intel Xeon).", "r²SCAN response to a field in VASP, 4 runs (99 to 102 atoms): 1,578 to 2,287 s each on 16 vCPUs (AMD EPYC).", "r²SCAN+rVV10 force constants in VASP, 4 runs (99 to 102 atoms): 641 to 985 s each on 16 vCPUs (Intel Xeon).", "r²SCAN+rVV10 elastic constants in VASP, 6 runs (99 to 102 atoms): 1,037 to 2,859 s each on 16 vCPUs (AMD EPYC, Intel Xeon).", "HSE06 levels in VASP, 4 runs (99 to 102 atoms): 203 to 519 s each on 16 vCPUs (AMD EPYC, Intel Xeon).", "r²SCAN optical spectrum in VASP, 4 runs (99 to 102 atoms): 660 to 1,382 s each on 16 vCPUs (AMD EPYC, Intel Xeon)."]}